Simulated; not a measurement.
{"formula": "La6GeTe5", "space_group": "C2/m", "property": "Bader charges", "method": {"name": "r²SCAN+rVV10, with Bader's analysis of the density", "program": "our DFT code", "known_error": "In our tests on over 100 crystals, our DFT code's and VASP's mean charges of an element differed by 0.01 e in the median, and by about 0.3 e at most, in perchlorates, where our DFT code's match a calculation with all the electrons."}, "notes": ["A Bader charge is not an oxidation state: in a salt it's usually smaller, and in an alloy it also counts how the atoms share the space.", "Our own script averages the atoms' charges, and gives any maximum of the density on a bond between two like atoms of a non-metal or metalloid to those atoms.", "Electrons between the atoms, as in an electride, count as an atom's unless the density has a maximum there.", "The values leave out spin–orbit coupling."], "structure": {"cell": {"a": 7.882, "b": 13.653, "c": 7.883, "beta": 109.39}, "sites": [["La", "4i", 0.2342, 0, 0.7591], ["La", "8j", 0.236, 0.1576, 0.2365], ["Ge", "2a", 0, 0, 0], ["Te", "2d", 0, 0.5, 0.5], ["Te", "4g", 0, 0.3344, 0], ["Te", "4h", 0, 0.1729, 0.5]], "relaxed_in": "r²SCAN+rVV10", "starting_structure": "a calculated one from the Alexandria database"}, "values": {"mean_charges_e": {"La": 1.52, "Ge": -2.02, "Te": -1.42}, "mean_basin_volumes_Å3": {"La": 24.7, "Ge": 37.9, "Te": 42.8}}, "ground_state": {"method": "r²SCAN+rVV10", "program": "our DFT code", "energy_above_hull_meV_per_atom": 0, "magnetic_order": "none"}, "run_times": {"this_property": ["Our DFT code, r²SCAN+rVV10 single point with Bader charges (12 atoms, 252 k-points): 59 s on 16 vCPUs (AMD EPYC)."]}}